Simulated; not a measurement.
{"formula": "Y3RuB7", "space_group": "Cmcm", "property": "electric field gradients and quadrupole couplings", "method": {"name": "r²SCAN", "program": "dft", "known_error": "In our tests on 74 crystals, 83 quadrupole couplings of various elements lay typically 10% from the measured ones, and within 25% four times in five, though small ones can be far off."}, "notes": ["The gradients are for atoms at rest. Vzz is the tensor's principal value of largest size. A coupling is the size of eQVzz/h, for the isotope's tabulated quadrupole moment Q (Stone, IAEA, INDC(NDS)-0833, 2021). A site's number counts its element's sites in the structure's order."], "caution": "Some of these results are doubtful; see the notes after them.", "values": {"sites": {"Y1": {"Vzz_1e21_V_per_m2": 6.7, "asymmetry": 0.13}, "Y2": {"Vzz_1e21_V_per_m2": 3.33, "asymmetry": 0.61}, "Ru": {"Vzz_1e21_V_per_m2": -1.54, "asymmetry": 0.26, "isotope": "101Ru", "quadrupole_coupling_size_MHz": 17.1, "highest_NQR_line_MHz": 5.07}, "B1": {"Vzz_1e21_V_per_m2": 0.83, "asymmetry": 0.9, "Vzz_axis": "along a", "isotope": "11B", "quadrupole_coupling_size_MHz": 0.812, "highest_NQR_line_MHz": 0.457}, "B2": {"Vzz_1e21_V_per_m2": 0.59, "asymmetry": 0.49, "Vzz_axis": "along a", "isotope": "11B", "quadrupole_coupling_size_MHz": 0.577, "highest_NQR_line_MHz": 0.3}, "B3": {"Vzz_1e21_V_per_m2": 0.52, "asymmetry": 0.31, "Vzz_axis": "along a", "isotope": "11B", "quadrupole_coupling_size_MHz": 0.509, "highest_NQR_line_MHz": 0.259}, "B4": {"Vzz_1e21_V_per_m2": -0.61, "asymmetry": 0.76, "Vzz_axis": "at 19° to its shortest bond (to B)", "isotope": "11B", "quadrupole_coupling_size_MHz": 0.6, "highest_NQR_line_MHz": 0.328}}}, "structure": {"cell": {"a": 3.517, "b": 15.734, "c": 9.334}, "sites": [["Y", "4c", 0, 0.2442, 0.25], ["Y", "8f", 0, 0.1056, 0.5602], ["Ru", "4c", 0, 0.0542, 0.25], ["B", "4c", 0, 0.4578, 0.25], ["B", "8f", 0, 0.2726, 0.5353], ["B", "8f", 0, 0.3689, 0.6514], ["B", "8f", 0, 0.479, 0.5972]], "relaxed_in": "r²SCAN", "starting_structure": "a calculated one from the Alexandria database"}, "ground_state": {"method": "r²SCAN", "program": "dft", "energy_above_hull_meV_per_atom": 0, "magnetic_order": "none"}, "notes_on_the_results": {"notes": ["By Löwdin's projections, B1's p orbital along the axis of Vzz holds 0.82 electrons, and the two across it 0.91 each on average; B2's p orbital along the axis of Vzz holds 0.79 electrons, and the two across it 0.90 each on average; B4's p orbital along the axis of Vzz holds 0.88 electrons, and the two across it 0.84 each on average. These counts move charge from anions to cations, so they compare only between sites with like neighbours, and to about 0.03 electron. In our tests an imbalance of under 0.2 electron followed the gradient poorly.", "At Y1, Y2 and Ru, a coarser mesh of k-points may change the gradient by up to a quarter, or by 0.04 × 10²¹ V/m² where it is small.", "Where the asymmetry is near 1, Vzz's sign and axis say little."]}, "run_times": {"this_property": ["r²SCAN single point with electric field gradients, 2 runs (22 atoms): 10 s (432 k-points) and 19 s (800 k-points) on 16 vCPUs (AMD EPYC).", "r²SCAN single point (22 atoms, 432 k-points): 14 s on 16 vCPUs (AMD EPYC).", "Together these used 11 vCPU-minutes."]}}